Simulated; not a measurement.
{"formula": "CoSb2O6", "space_group": "P4_2/mnm", "property": "relaxed structure and ground state", "method": {"name": "r²SCAN", "program": "dft", "spin_orbit_shift_from": {"band gap": "r²SCAN+SOC", "formation energy": "r²SCAN+SOC"}, "in_general": "The crystal is relaxed with density functional theory in a plane-wave PAW code, using r²SCAN, a meta-GGA functional, with spin. DFT starts from a learned potential's guess (PET-MAD or PET-OMat) where that lies near the starting structure, and from the starting structure too where the guess goes far. A few collinear magnetic orders are tried wherever a moment survives, and the relaxation keeps the starting symmetry unless such an order lowers it. All this is at 0 K, for perfectly ordered crystals, without zero-point energy, spin–orbit coupling, a Hubbard U or long-range dispersion forces.", "caveats": ["The edges weren't searched for, so the gap with spin–orbit coupling may be narrower."]}, "values": {"volume_Å3_per_atom": 11.26, "density_g_per_cm3": 6.53, "formation_energy_eV_per_atom": -1.516, "cohesive_energy_eV_per_atom": 4.5, "band_gap_eV": 0.11, "least_direct_gap_eV": 0.11, "formation_energy_with_spin_orbit_eV_per_atom": -1.506, "band_gap_with_spin_orbit_eV": 0.11, "magnetic_order": "antiferromagnetic", "net_spin_moment_μB_per_formula_unit": 0.0, "largest_atomic_spin_moment_μB": 2.56}, "structure": {"cell": {"a": 4.662, "c": 9.328}, "sites": [["Co", "2a", 0, 0, 0], ["Sb", "4e", 0, 0, 0.3323], ["O", "4f", 0.3091, 0.3091, 0], ["O", "8j", 0.302, 0.302, 0.3276]], "relaxed_in": "r²SCAN", "starting_structure": "a measured one from the Crystallography Open Database", "before_relaxation": {"space_group": "P4_2/mnm", "cell": {"a": 4.65, "c": 9.276}, "sites": [["Co", "2a", 0, 0, 0], ["Sb", "4e", 0, 0, 0.3358], ["O", "4f", 0.3082, 0.3082, 0], ["O", "8j", 0.3026, 0.3026, 0.3264]]}}, "measured": ["Measured at an unlisted temperature: a = 4.650 Å and c = 9.276 Å (Reimers et al., Journal of Solid State Chemistry 83, 20, 1989; COD 1530639). The relaxed volume is 1.1% larger. In the measured cell, the relaxed fractional coordinates put every atom within 0.04 Å of its measured place."], "notes_on_the_results": {"notes": ["Relaxed CoSb₂O₆: space group P4_2/mnm, 18 atoms in the primitive cell, 11.26 Å³ per atom, 6.53 g/cm³", "Neighbours: Co has 6 O (2 at 2.04 and 4 at 2.07 Å) [CoO₆ octahedron, angles 78 to 102°]. Sb has 6 O (2 at 1.98, 2 at 1.99 and 2 at 2.01 Å) [SbO₆ octahedron, angles 78 to 100°]. O1 has 2 Sb at 2.01 Å and 1 Co at 2.04 Å. O2 has 2 Sb at 1.98 and 1.99 Å and 1 Co at 2.07 Å. The shortest Co–Sb distance is 3.10 Å and Sb–Sb 3.13 Å.", "Formation energy: −1.516 eV per atom, from ferromagnetic fcc Co (space group Fm-3m, lower in r²SCAN than its usual form), rhombohedral Sb (space group R-3m) and O₂ molecules.", "Magnetism: antiferromagnetic, with no net moment. Spins are opposed in half of the Co–Co pairs at 4.66 Å and in half at 5.71 Å. The spins form (100) layers 2.3 Å apart, two up and two down. The moments within atomic spheres, whose radii are about 0.4 of each atom's shortest bond and so grow with it, are Co ±2.56, O1 ±0.04, O2 ±0.04 μB.", "This is the lowest state found from six collinear starts. On the structure relaxed from parallel spins, rougher runs with fewer k-points give the states these energies in meV per Co, by the share of Co–Co pairs that are opposed: this order (half at 4.66 Å and half at 5.71 Å), −6.2; parallel, 0; none at 4.66 Å and half at 5.71 Å, +1.6; all at 4.66 Å and half at 5.71 Å, +1.8. With the full k-points, and relaxed only where that promised a gain, this state lies 6.3 meV per Co below parallel spins. Relaxing this order promised next to no gain, so its structure is the one to which the parallel start relaxed. The list leaves out further states, from +3.4 up.", "Band gap (r²SCAN): 0.11 eV, direct. That is in the zone of the magnetic cell, which is twice as large as the crystal's primitive cell and folds its bands.", "Band gap in r²SCAN, with spin–orbit coupling: 0.11 eV, against 0.11 eV without it. The edges weren't searched for, so the gap with it may be narrower. That change is small, as is the mean one in the direct gaps, so these bands are taken not to be inverted by it.", "Spin moments in μB with the coupling (and without it, on the same k-mesh), given without their signs, and started from the ground state's own along c: Co 2.56 (2.57). Orbital moments aren't counted.", "In r²SCAN the coupling raises the formation energy by 0.010 eV per atom, to −1.506."]}, "run_times": {"this_calculation": ["r²SCAN single point, 9 runs: from 9 s (18 atoms, 100 k-points, light settings) to 1.8 min (36 atoms, 64 k-points, spin-polarised, light settings) on 4 vCPUs, summing to 5.7 min.", "r²SCAN single point, 3 runs (36 atoms, spin-polarised): from 21 s to 43 s (both of those: 216 k-points) on 16 vCPUs (AMD EPYC), summing to 94 s.", "r²SCAN relaxation (18 atoms, 192 k-points, spin-polarised, 5 steps): 62 s on 4 vCPUs (Intel Xeon Platinum 8175M).", "r²SCAN single point with band energies (36 atoms, 216 k-points, bands at 61 k-points, spin-polarised): 3.9 min on 16 vCPUs (Intel Xeon).", "r²SCAN single point with band energies (36 atoms, 216 k-points, bands at 4 k-points, spin-polarised): 3.0 min on 4 vCPUs (Intel Xeon 6975P-C).", "r²SCAN+SOC single point with band energies (36 atoms, 32 k-points, bands at 11 k-points): 54 min on 4 vCPUs (Intel Xeon Platinum 8375C).", "Together these used 5.7 vCPU-hours."]}}